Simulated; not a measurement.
{"formula": "NaGdMo2O8", "space_group": "I-4", "property": "relaxed structure and formation energy", "method": {"name": "r²SCAN", "program": "dft", "known_error": "On oxides and halides in our tests, it missed measured formation enthalpies by 0.07 eV per atom and volumes by 1% on average. Its competing phases and elements may have used any of our builds. Put on one zero, their energies agreed within 0.13 meV per atom in nine of ten, but about one magnetic run in fifty ended in another state."}, "notes": ["A learned potential took the relaxation's first steps, and DFT finished it. No distortion of lower symmetry was looked for, except any that an order of spins or orbitals brings, so the crystal may be unstable against one.", "The hull is built from a list of measured and predicted phases of these elements, in the same method. Most of those were relaxed by a learned potential and then loosely by DFT, which in a few left the potential's cell as it was.", "In our tests the cohesive energies of 22 transition metals missed by 0.4 eV per atom on average, and a compound carries its elements' errors in proportion.", "A label such as Mo1 counts that element's sites, in the structure's order.", "The formation energy is relative to bcc Na, ferromagnetic hcp Gd, bcc Mo and O₂ molecules.", "Our list of phases has no other structure of this formula, so none was compared.", "In a wide-gap oxide of Ti, V, Nb, Ta, Mo or W, the gap in r²SCAN is typically 0 to 15% below the measured edge of absorption, by our tests.", "r²SCAN can choose the wrong magnetic order, or give one to a crystal that really has none."], "caution": "Some of these results are doubtful; see the notes after them.", "structure": {"cell": {"a": 5.221, "c": 11.332}, "sites": [["Na", "2a", 0, 0, 0], ["Gd", "2c", 0, 0.5, 0.25], ["Mo", "2b", 0, 0, 0.5], ["Mo", "2d", 0, 0.5, 0.75], ["O", "8g", 0.1452, 0.2411, 0.4119], ["O", "8g", 0.1579, 0.7431, 0.832]], "relaxed_in": "r²SCAN", "before_relaxation": {"source": "a calculated one from the Open Quantum Materials Database", "space_group": "I-4", "cell": {"a": 5.168, "c": 11.206}, "sites": [["Na", "2a", 0, 0, 0], ["Gd", "2c", 0, 0.5, 0.25], ["Mo", "2b", 0, 0, 0.5], ["Mo", "2d", 0, 0.5, 0.75], ["O", "8g", 0.1523, 0.2448, 0.4108], ["O", "8g", 0.1616, 0.747, 0.8343]]}}, "values": {"formation_energy_eV_per_atom": -2.606, "energy_above_hull_meV_per_atom": 0, "cohesive_energy_eV_per_atom": 5.86, "band_gap_eV": 3.63, "gap_is_direct": false, "least_direct_gap_eV": 3.65, "density_g_per_cm3": 5.38, "volume_Å3_per_atom": 12.87, "magnetic_order": "ferromagnetic", "kind_of_order_is_decided_in_this_method": false, "net_moment_μB_per_formula_unit": 7.0, "dimensions_of_bonding": 3, "is_polar": false, "nearest_neighbours_Å": {"Mo–O": 1.78, "Gd–O": 2.4, "Na–O": 2.47}, "neighbours": {"Na": "8 O (4 at 2.47 and 4 at 2.50 Å) [NaO₈ triangular dodecahedron]", "Gd": "8 O (4 at 2.40 and 4 at 2.42 Å) [GdO₈ triangular dodecahedron]", "Mo1": "4 O at 1.78 Å [MoO₄ tetrahedron]", "Mo2": "4 O at 1.78 Å [MoO₄ tetrahedron, angles 106 to 117°]", "O1": "1 Mo at 1.78 Å, 1 Gd at 2.40 Å and 1 Na at 2.50 Å", "O2": "1 Mo at 1.78 Å, 1 Gd at 2.42 Å and 1 Na at 2.47 Å"}, "shortest_distances_of_other_pairs_Å": {"Na–Mo": 3.69, "Gd–Mo": 3.69, "Na–Gd": 3.85, "Mo–Mo": 3.85}, "lowest_mixture_of_other_formulas": [{"formula": "Gd2Mo3O12", "space_group": "C2/c", "share_of_atoms": 0.567, "formation_energy_eV_per_atom": -2.701, "structure_is_from": "the Materials Project"}, {"formula": "Na5GdMo4O16", "space_group": "I4_1/a", "share_of_atoms": 0.433, "formation_energy_eV_per_atom": -2.409, "structure_is_from": "the Materials Project"}], "energy_above_that_mixture_meV_per_atom": -32}, "notes_on_the_results": {"notes": ["Another state ties with parallel spins, which are shown by convention.", "The lowest orders that were compared lie within 1 meV per magnetic atom of each other, so in this method the crystal would order only below about 10 K, if at all, unless other pairs of spins couple more strongly.", "Through its 8 O, Na shares edges with 4 Gd, and corners with 8 Mo. Through its 8 O, Gd shares edges with 4 Na, and corners with 8 Mo. Through its 4 O, each Mo shares corners with 4 Na and 4 Gd.", "The relaxed crystal is itself among the listed phases, one built by analogy with a form of NaNdMo₂O₈.", "The magnetic order is undecided, since the lowest states are too close to rank with confidence.", "The gap depends on the order: in r²SCAN and on the same k-points, another state, with opposed spins and no net moment, has a gap that is 0.06 eV wider.", "The band gap is indirect, from Γ to a point near k = (0, 0, 0.56). Both edges of the gap belong to the majority spin. The least direct gap within one spin lies at Γ. Here k is in the reciprocal axes of the conventional cell."]}, "run_times": {"relaxation_and_ground_state": ["The learned potential PET-OMat, first guess at the structure, which DFT may not use (12 atoms): 12 s on 4 vCPUs (Intel Xeon).", "r²SCAN single point, 9 runs (spin-polarised): from 10 s (12 atoms, 64 k-points, light settings) to 33 s (12 atoms, 245 k-points) on 4 vCPUs (Intel Xeon), summing to 2.8 min.", "r²SCAN single point, 2 runs (24 atoms, spin-polarised): 11 s (36 k-points, light settings) and 34 s (128 k-points) on 16 vCPUs (Intel Xeon).", "r²SCAN relaxation (12 atoms, 75 k-points, spin-polarised, 5 steps): 10 s on 16 vCPUs (Intel Xeon).", "r²SCAN single point with band energies, 2 runs (12 atoms, 256 k-points, spin-polarised): 11 s (bands at 10 k-points) and 19 s (bands at 81 k-points) on 16 vCPUs (Intel Xeon).", "Together these used 35 vCPU-minutes."]}}